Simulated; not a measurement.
{"formula": "Ni23B6", "space_group": "Fm-3m", "property": "Bader charges", "method": {"name": "r²SCAN, with Bader's analysis of the density", "program": "our DFT code", "known_error": "In our tests on over 100 crystals, our DFT code's and VASP's mean charges of an element differed by 0.01 e in the median, and by about 0.3 e at most, in perchlorates, where our DFT code's match a calculation with all the electrons."}, "notes": ["Sites are numbered by element in the order of the structure's list, and are given only where an element's atoms differ by 0.05 e or more.", "A Bader charge is not an oxidation state: in a salt it's usually smaller, and in an alloy it also counts how the atoms share the space.", "Our own script averages the atoms' charges, and gives any maximum of the density on a bond between two like atoms of a non-metal or metalloid to those atoms.", "Electrons between the atoms, as in an electride, count as an atom's unless the density has a maximum there.", "The remaining notes are on the crystal's structure and ground state.", "r²SCAN can give a metal moments that are too large, or that the real one lacks, and can choose the wrong order."], "caution": "The crystal's structure or ground state is in some doubt; see the notes after the results.", "structure": {"cell": {"a": 10.337}, "sites": [["Ni", "4a", 0, 0, 0], ["Ni", "8c", 0.25, 0.25, 0.25], ["Ni", "32f", 0.3816, 0.3816, 0.3816], ["Ni", "48h", 0, 0.1692, 0.1692], ["B", "24e", 0.2736, 0, 0]], "relaxed_in": "r²SCAN", "starting_structure": "a calculated one from the Materials Project"}, "values": {"mean_charges_e": {"Ni": 0.07, "B": -0.28}, "charges_of_unlike_sites_e": {"Ni1": 0.17, "Ni2": 0.21, "Ni3": 0.07, "Ni4": 0.04}, "mean_basin_volumes_Å3": {"Ni": 10.2, "B": 7.0}}, "ground_state": {"method": "r²SCAN", "program": "our DFT code", "energy_above_hull_meV_per_atom": 29, "magnetic_order": "antiferromagnetic"}, "notes_on_the_results": {"notes": ["The remaining notes are on the crystal's structure and ground state.", "In its magnetic order, a distortion shifts atoms by up to 0.03 Å, which is averaged out in the structure that is given."]}, "run_times": {"this_property": ["Our DFT code, r²SCAN single point with Bader charges (58 atoms, 196 k-points, spin-polarised): 7.3 min on 16 vCPUs (AMD EPYC)."]}}